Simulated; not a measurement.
{"formula": "Cr5Si3", "space_group": "I4/mcm", "property": "relaxed structure and ground state", "method": {"name": "r²SCAN0", "program": "dft", "in_general": "The crystal is relaxed with density functional theory in a plane-wave PAW code, using r²SCAN0, a hybrid of r²SCAN with a quarter of exact exchange, with spin. DFT starts from a learned potential's guess (PET-MAD or PET-OMat) where that lies near the starting structure, and from the starting structure too where the guess goes far. A few collinear magnetic orders are tried wherever a moment survives, and the relaxation keeps the starting symmetry unless such an order lowers it. All this is at 0 K, for perfectly ordered crystals, without zero-point energy, spin–orbit coupling, a Hubbard U or long-range dispersion forces. Here r²SCAN relaxes each crystal first and searches its magnetic orders. r²SCAN0 then relaxes it again on a coarser k-mesh, and its energy is corrected to the usual mesh by the change that r²SCAN shows between the two. In HSE06, where we tested it, that leaves an error of about 2 meV per atom in an insulator, and up to 20 in a metal. Where both functionals give a crystal no moments and a gap of over 0.15 eV, and r²SCAN shows that the coarser mesh displaces its structure, that is corrected in the same way."}, "notes": ["r²SCAN0 began from r²SCAN's result, and ran on a coarser k-mesh. Its energy is corrected to the usual mesh by the change that r²SCAN shows between the two, which in a metal leaves it uncertain by 5 to 20 meV per atom."], "caution": "Some of these results are doubtful; see the notes after them.", "values": {"volume_Å3_per_atom": 14.99, "density_g_per_cm3": 4.77, "formation_energy_eV_per_atom": -0.052, "band_gap_eV": 0.0, "magnetic_order": "ferrimagnetic", "net_spin_moment_μB_per_formula_unit": 10.33, "largest_atomic_spin_moment_μB": 3.67}, "structure": {"cell": {"a": 9.569, "c": 5.239}, "sites": [["Cr", "4b", 0, 0.5, 0.25], ["Cr", "16k", 0.069, 0.2206, 0], ["Si", "4a", 0, 0, 0.25], ["Si", "8h", 0.1689, 0.6689, 0]], "relaxed_in": "r²SCAN0", "starting_structure": "a measured one from the Crystallography Open Database", "before_relaxation": {"space_group": "I4/mcm", "cell": {"a": 9.17, "c": 4.636}, "sites": [["Cr", "4b", 0, 0.5, 0.25], ["Cr", "16k", 0.075, 0.224, 0], ["Si", "4a", 0, 0, 0.25], ["Si", "8h", 0.165, 0.665, 0]]}}, "measured": ["Measured at an unlisted temperature: a = 9.170 Å and c = 4.636 Å (Dauben et al., Journal of Physical Chemistry 60, 443, 1956; COD 1527284). The relaxed volume is 23.1% larger. In the measured cell, the relaxed fractional coordinates put every atom within 0.07 Å of its measured place. One Si atom's 2 nearest Si in the measured crystal lie at a mean of 2.32 Å, and in the relaxed one the same atoms lie at a mean of 2.62 Å. Either the calculation or the measurement may be at fault, since published coordinates are often much less sure than the cell."], "notes_on_the_results": {"notes": ["Relaxed Cr₅Si₃: space group I4/mcm, 16 atoms in the primitive cell, 14.99 Å³ per atom, 4.77 g/cm³", "Neighbours: Cr1 has 10 Cr (2 at 2.62 and 8 at 3.05 Å) and 4 Si at 2.63 Å. Cr2 has 6 Si (4 at 2.51 to 2.57 and 2 at 2.98 Å) and 7 Cr at 2.85 to 3.13 Å. Si1 has 8 Cr at 2.57 Å and 2 Si at 2.62 Å. Si2 has 10 Cr (6 at 2.51 to 2.63 and 4 at 2.98 Å).", "Formation energy: −0.052 eV per atom, from antiferromagnetic bcc Cr (space group Im-3m) and Si (space group Fd-3m).", "Magnetism: ferrimagnetic, with a net moment of 10.33 μB per formula unit (μ₀M = 1.004 T). Spins are parallel out to 2.93 Å, and opposed in all of the Cr1–Cr2 pairs at 3.05 Å and in none of the Cr2–Cr2 pairs at 3.13 Å. The moments within atomic spheres, whose radii are about 0.4 of each atom's shortest bond and so grow with it, are Cr1 −3.67, Cr2 3.44, Si1 −0.33, Si2 −0.24 μB. r²SCAN puts a state with other moments lower, but this is the lowest that r²SCAN0 reached. In r²SCAN itself, the best order with opposed spins lies 91 meV per magnetic atom below parallel spins.", "The d or f electrons can settle in several states. Started with a U on them, they end 26 meV per atom lower than from the usual start, before r²SCAN0 moves any atom, and that state is given. The U itself isn't in the result. In a magnetic alloy or element, r²SCAN0 has several states of the d orbitals, and one of lower symmetry may lie below this one. In our tests in HSE06 one did in four of eight such metals, by 0.04 to 0.21 eV per atom.", "r²SCAN had relaxed the crystal to 12.19 Å³ per atom.", "Band gap (r²SCAN0): none, so it is a metal."], "on_the_method": {"caveats": ["The U itself isn't in the result. In a magnetic alloy or element, r²SCAN0 has several states of the d orbitals, and one of lower symmetry may lie below this one. In our tests in HSE06 one did in four of eight such metals, by 0.04 to 0.21 eV per atom."]}}, "run_times": {"this_calculation": ["r²SCAN single point, 33 runs: from 9 s (16 atoms, 160 k-points, light settings) to 78 s (16 atoms, 160 k-points, spin-polarised, light settings) on 4 vCPUs, summing to 20 min.", "r²SCAN single point, 13 runs (spin-polarised): from 6 s to 43 s (both of those: 16 atoms, 160 k-points, light settings) on 16 vCPUs, summing to 5.7 min.", "r²SCAN relaxation, 2 runs (16 atoms, 192 k-points, spin-polarised): 1.9 min (9 steps) and 2.6 min (8 steps) on 4 vCPUs (Intel Xeon).", "r²SCAN relaxation, 7 runs (16 atoms, spin-polarised): from 14 s (180 k-points, 7 steps) to 60 s (192 k-points, 7 steps) on 16 vCPUs, summing to 4.3 min.", "r²SCAN relaxation, 2 runs (16 atoms, spin-polarised): 4 s (540 k-points, 2 steps) and 4 s (192 k-points, 6 steps) on one H100 GPU.", "r²SCAN single point, 5 runs (16 atoms, 160 k-points, spin-polarised, light settings): 46 s to 5.7 min each on 4 vCPUs (Intel Xeon), summing to 13 min.", "r²SCAN single point, 39 runs (16 atoms, 160 k-points, spin-polarised, light settings): 81 s to 8.5 min each on 16 vCPUs, summing to 2.4 h.", "r²SCAN single point, 11 runs (16 atoms, 160 k-points, spin-polarised, light settings): 43 s to 2.0 min each on one H100 GPU, summing to 15 min.", "r²SCAN single point, with its SCF unconverged, 26 runs (16 atoms, 160 k-points, spin-polarised, light settings): 4.8 to 27 min each on 4 vCPUs, summing to 6.2 h.", "r²SCAN0 single point, 4 runs (16 atoms, 81 k-points, spin-polarised): 5.8 to 43 min each on 16 vCPUs, summing to 86 min.", "r²SCAN0 relaxation, 4 runs (16 atoms, spin-polarised): from 7.5 min (45 k-points, 4 steps) to 65 min (81 k-points, 10 steps) on 16 vCPUs, summing to 2.1 h.", "r²SCAN0 relaxation, with its SCF unconverged (16 atoms, 81 k-points, spin-polarised): 1.9 min on 16 vCPUs (Intel Xeon).", "Together these used 125 vCPU-hours and 15 min of an H100."]}}